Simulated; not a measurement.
{"formula": "Mg(HSeO3)2", "space_group": "P2_1/c", "property": "elastic stiffness", "method": {"name": "r²SCAN, from the stresses under strains of about 1% with the atoms relaxed, at 0 K", "program": "dft", "known_error": "In our tests of r²SCAN on semiconductors and insulators without moments, the bulk modulus was typically 6% from the measured one (167 crystals), and the shear modulus 4%, mostly too high (57)."}, "notes": ["The constants are the independent ones, in Voigt's notation, with x along a and y in the plane of a and b.", "The first three moduli are a polycrystal's, as Hill's means of Reuss's and Voigt's bounds, and they give the sound speeds and the Debye temperature. The hydrostatic bulk modulus is a single crystal's, in the limit of zero pressure. The minimum conductivity is Cahill's estimate of what vibrations alone would carry in the same solid fully disordered, at high temperature, and isn't the crystal's.", "An elastically stable crystal can still have unstable vibrations.", "The remaining notes are on the crystal's structure and ground state.", "The gap in r²SCAN is typically 20 to 30% too narrow, by our tests."], "structure": {"cell": {"a": 5.575, "b": 5.259, "c": 10.552, "beta": 120.9}, "sites": [["Mg", "2a", 0, 0, 0], ["H", "4e", 0.2968, 0.0394, 0.5273], ["Se", "4e", 0.3226, 0.6824, 0.3348], ["O", "4e", 0.1745, 0.5753, 0.7202], ["O", "4e", 0.2572, 0.7527, 0.9714], ["O", "4e", 0.3141, 0.2165, 0.5677]], "relaxed_in": "r²SCAN", "starting_structure": "a calculated one from the Materials Project"}, "values": {"bulk_modulus_GPa": 42.0, "shear_modulus_GPa": 27.6, "young_modulus_GPa": 68.0, "poisson_ratio": 0.23, "elastically_stable": true, "elastic_constants_GPa": {"C11": 97.1, "C12": 15.7, "C13": 21.2, "C22": 58.8, "C23": 40.5, "C33": 71.2, "C44": 45.1, "C55": 38.5, "C66": 21.5, "C15": 2.0, "C25": -3.9, "C35": 1.2, "C46": 0.8}, "density_g_per_cm3": 3.51, "hydrostatic_bulk_modulus_GPa": 41.6, "bulk_modulus_bounds_GPa": [41.6, 42.4], "shear_modulus_bounds_GPa": [24.3, 31.0], "universal_anisotropy_index": 1.4, "bulk_over_shear_modulus": 1.52, "young_moduli_along_x_y_z_GPa": [90.3, 35.1, 41.8], "linear_compressibilities_along_x_y_z_per_TPa": [7.27, 11.4, 5.39], "longitudinal_sound_speed_km_per_s": 4.74, "transverse_sound_speed_km_per_s": 2.81, "mean_sound_speed_km_per_s": 3.11, "debye_temperature_K": 404, "minimum_lattice_thermal_conductivity_W_per_m_K": 1.1}, "ground_state": {"method": "r²SCAN", "program": "dft", "energy_above_hull_meV_per_atom": 0, "magnetic_order": "none"}, "run_times": {"this_property": ["r²SCAN relaxation in a fixed cell for the elastic constants, 9 runs (22 atoms, 72 k-points): from 8 s (2 steps) to 33 s (7 steps) on 16 vCPUs (AMD EPYC), summing to 3.2 min."]}}